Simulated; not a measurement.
{"formula": "AgCd2AlS4", "space_group": "I-42m", "property": "point defect", "of": {"defect": "F on S's site"}, "method": {"name": "HSE06 supercell at one k-point, with the atoms held where r²SCAN left them after a search in PBEsol, and corrected for its size", "program": "VASP 6.6.1, with our DFT code for the band gap and the permittivities, and pydefect 0.10.1 for the correction"}, "notes": ["Charges from +1 to −1 were calculated, in a supercell of 48 atoms whose images lie 10.7 Å apart. There, at one mean-value k-point, away from Γ, VASP relaxed twelve defect structures with PBEsol, and then, with r²SCAN, the best at each charge that the defect held. A relaxation stops, often at its first step in the second functional, once it is predicted to gain under 4 meV more in the first or 8 meV in the second, and that gain is counted. One that runs out of steps may have up to 50 meV left. The size correction (after Kumagai and Oba) uses a static permittivity of 8.3 to 8.6 by axis.", "Only the nearest neighbours are listed, so longer bonds may be left out.", "The remaining notes are on the crystal's structure and ground state.", "r²SCAN puts Cu's and Ag's filled d levels too high, so such a compound's gap is typically 0.6 to 1.1 eV too narrow, and can close."], "caution": "Some of these results are doubtful; see the notes after them.", "structure": {"cell": {"a": 5.818, "c": 10.997}, "sites": [["Ag", "2a", 0, 0, 0], ["Cd", "4d", 0, 0.5, 0.25], ["Al", "2b", 0, 0, 0.5], ["S", "8i", 0.2271, 0.2271, 0.3843]], "relaxed_in": "r²SCAN", "starting_structure": "a calculated one, made by putting other elements into a structure from the Materials Project or the Crystallography Open Database and relaxing it with the learned potential PET-OMat"}, "values": {"host_band_gap_eV": 2.47, "stable_charges": null, "transition_levels": [{"charges": "+1/-1", "above_valence_band_eV": null, "below_conduction_band_eV": null}]}, "ground_state": {"method": "r²SCAN", "program": "our DFT code", "energy_above_hull_meV_per_atom": 0, "magnetic_order": "none"}, "notes_on_the_results": {"notes": ["VASP then ran HSE06 on two of the defect's structures and on the perfect cell, with the atoms held. Those are the states that were stable in r²SCAN or might become so, and the hybrid hasn't tested any other charge. The valence-band top is the perfect cell's highest level, moved by r²SCAN's step from its k-point to the true top, and the gap of 2.5 eV is HSE06's by our DFT code.", "As the Fermi level rises through the gap, the defect's charge seems to go from +1 to −1. (+1/−1) isn't settled: at a charge of 0, the search for a trapped electron found only one that has at most a quarter of its orbital on any one atom, and whose depth this method can't give. Such a carrier can still be a small polaron that one atom shares with its neighbours. By r²SCAN or r²SCAN+rVV10, with the self-interaction taken out, most that we examined had over two thirds of their orbital on seven atoms. Whatever that state's energy, the charges +1 and −1 cross 2.11 eV above the valence-band top and 0.36 eV below the conduction-band bottom, so the donor level is at least that deep. The charge of −1 may not be stable at all, since the state at a charge of 0 may lie lower.", "Counting from the valence-band top, the study from r²SCAN's energies, in the same gap, has (+1/−1) unsettled at 1.94 eV.", "At a charge of +1, it has 1 Al at 1.71 Å and 1 Cd at 2.69 Å, where S had 1 Al at 2.26 Å, 2 Cd at 2.54 Å and 1 Ag at 2.58 Å (of which 1 Ag is now 3.48 Å away and 1 Cd is now 3.26 Å away), and lies 0.6 Å off the site. At a charge of −1, it has 1 Al at 1.68 Å and 2 Cd at 2.62 Å, where S had 1 Al at 2.26 Å, 2 Cd at 2.54 Å and 1 Ag at 2.58 Å (of which 1 Ag is now 3.00 Å away), and lies 1.1 Å off the site, and 2 Cd atoms have moved 0.7 Å towards the defect's site.", "HSE06 often makes so wide a gap too narrow, by a few tenths of an eV or, in the widest, by over 2 eV, so levels may lie further from one edge or both than is given, and one just inside the true gap may be missed."], "on_the_method": {"known_error": "Twenty donors' levels were 0.13 eV from measured ones on average, but the eight deeper than 0.1 eV were 0.3 off and the worst 1.2."}}, "run_times": {"this_property": ["Our DFT code, r²SCAN single point (8 atoms, 75 k-points): 7 s on 4 vCPUs (AMD EPYC).", "Our DFT code, HSE06 single point with band energies (8 atoms, 75 k-points, bands at 2 k-points): 58 s on 16 vCPUs (AMD EPYC).", "Our DFT code, r²SCAN single point with band energies (8 atoms, 5×5×5 k-mesh, bands at 4 k-points): 8 s on 4 vCPUs (AMD EPYC).", "Our DFT code, r²SCAN DFPT Γ-point phonons, permittivity and Born charges with their ground state (8 atoms, 75 k-points, further k-points of its own for the field's response): 75 s on 4 vCPUs (Intel Xeon 6975P-C).", "pydefect, finite-size charge corrections, 17 runs: 2 to 3 s each on 4 vCPUs (AMD EPYC), summing to 39 s.", "Its runs, timed or not, include those on the perfect crystal, and the semilocal search for the defect's structures."]}}